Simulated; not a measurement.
{"formula": "CaMnPdAs2", "space_group": "I-4m2", "property": "optical response and colour of a metal", "method": {"name": "r²SCAN", "program": "dft", "known_error": "In our tests on 21 metals, its reflectance near 633 nm missed the measured one by 4 percentage points in the median, but by 19 to 28 in copper, TiN and AuAl₂, and in an earlier test by 38 in VN."}, "notes": ["The spectrum is that of independent particles, without local fields or spin–orbit coupling. The free electrons' damping isn't calculated, but taken as 0.1 eV. The transitions between bands are smeared by 0.1 eV, and their lifetimes, which would smooth peaks and dips, are left out.", "A reflectance is a flat surface's at normal incidence, and the colour is that of its mirror reflection in daylight. They and ε are means over polarisations. The film is free-standing and has that mean ε, and the sunlight is AM1.5G. The sphere is far smaller than the wavelength, and a value for a range is a mean over photon energy.", "These are the figures of the magnetic order that is given, and can change much with that order. The plasma energy and colour can be far off if the moments are false.", "The lowest plasmon is taken as the first energy at which ε₁ rises through zero with an ε₂ under 2, or under 5 if that zero is sharp. The strongest peak of energy loss can lie far higher. Over 8 eV ε₁ often grazes zero, so the plasmon can be many eV wide, and another zero could have counted. Its energy hasn't been tested against measurement.", "The remaining notes are on the crystal's structure and ground state.", "r²SCAN can give a metal moments that are too large, or that the real one lacks, and can choose the wrong order."], "values": {"unscreened_plasma_energy_of_free_electrons_eV": 3.61, "least_unscreened_plasma_energy_over_polarisations_eV": 3.45, "polarisation_of_plasmon_and_onset": "along c", "lowest_plasmon_eV": 14.94, "interband_onset_eV": null, "reflectance_percent": {"450 nm": 39, "550 nm": 38, "633 nm": 42, "650 nm": 43}, "permittivity_at_633_nm": {"ε1": 1.7, "ε2": 11}, "interband_ε2": {"0.5 eV": 16, "0.75 eV": 17, "1 eV": 26, "1.25 eV": 22, "1.5 eV": 18, "2 eV": 11, "3 eV": 10, "5 eV": 6.3}, "colour_CIELAB": {"L*": 69, "a*": 3, "b*": -1, "C*": 3}, "sunlight_absorbed_by_an_opaque_piece_percent": 53, "daylight_through_a_10_nm_film_percent": 40, "width_of_hyperbolic_range_eV": 0.0, "absorption_of_a_small_sphere_in_water_um2_per_um3": {"400 to 700 nm": 16, "700 to 1350 nm": 7.1}, "mean_interband_ε2_from_800_to_2500_nm": 20}, "structure": {"cell": {"a": 4.137, "c": 11.257}, "sites": [["Ca", "2a", 0, 0, 0], ["Mn", "2c", 0, 0.5, 0.25], ["Pd", "2d", 0, 0.5, 0.75], ["As", "4e", 0, 0, 0.3815]], "relaxed_in": "r²SCAN", "starting_structure": "a calculated one from the Alexandria database"}, "ground_state": {"method": "r²SCAN", "program": "dft", "energy_above_hull_meV_per_atom": 88, "magnetic_order": "ferromagnetic"}, "notes_on_the_results": {"notes": ["The free electrons' plasma energy is 3.61 eV (3.4 across c and 3.9 along c). The plasmon is given for light polarised along c, where the crystal conducts best. That polarisation's ε₁ first rises through zero at 0.59 eV, but with an ε₂ of 30 that is too damped to count as a plasmon. The lowest zero that is sharp, or has little loss, is the plasmon at 14.94 eV.", "Up to 8 eV, the mean ε₂ of the transitions between bands has a local peak of 27 at 1.0 eV. For light polarised along c, the ε₂ of the transitions between bands is already over 1 at 0.3 eV, the lowest energy that is looked at, so no onset is given. A clear window, in which it stays under 1 just above the plasmon, is looked for only where the plasmon lies under 5 eV.", "At 633 nm, by axis, ε is 4.9 + 9.4i across c and −4.9 + 15i along c. Depending on the polarisation, it reflects 35% across c and 56% along c, a contrast of 21 points.", "The absorption of a small sphere of it in water has no strong, clear peak between 0.5 and 5 eV, but rises to 60 μm² per μm³ by 5 eV. The sphere's plasmon needs ε₁ near −3.5 and a small ε₂.", "From 1.07 eV to 3.15 eV, ε₁ is negative for one polarisation and positive for another, and that is the widest of several such stretches. But to count as hyperbolic it has to be larger in size than ε₂ in both, and no such range is 0.05 eV wide. Within that stretch it comes nearest at 1.81 eV, where ε is 4.4 + 9.2i across c and −7.6 + 16i along c."]}, "run_times": {"this_property": ["r²SCAN single point with independent-particle optics (5 atoms, 12×12×12 k-mesh, 84 bands, k·p interpolation between the k-points, spin-polarised): 4.7 min on 4 vCPUs (Intel Xeon)."]}}